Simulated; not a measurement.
{"formula": "GaCrRhO6", "space_group": "P4_2nm", "property": "magnetic ground state among collinear orders", "method": {"name": "r²SCAN", "program": "dft", "known_error": "On oxides and halides that come out as metals without a U in our tests, it told rightly whether a magnet has a net moment or is an antiferromagnet in 25 of 44, and gave moments to 32 of 38 that have no magnetic order. Its competing phases and elements may have used any of our builds. Put on one zero, their energies agreed within 0.13 meV per atom in nine of ten, but about one magnetic run in fifty ended in another state."}, "notes": ["The moments are spins alone, and a site's is that within a sphere whose radius is about 0.4 of its atom's shortest bond. That holds only a third to three quarters of a 4d or 5d ion's spin.", "A label such as O1 counts that element's sites, in the structure's order.", "The polarisation is averaged over about 0.1 eV.", "Without a U, r²SCAN can turn an insulating oxide or halide with moments into a metal.", "r²SCAN can give a metal moments that are too large, or that the real one lacks, and can choose the wrong order."], "caution": "Some of these results are doubtful; see the notes after them.", "values": {"magnetic_order": "ferrimagnetic", "kind_of_order_is_decided_in_this_method": true, "net_moment_μB_per_formula_unit": 0.0, "site_moments_μB": {"Cr": 1.51, "Rh": -0.63, "O1": -0.17, "O2": -0.15, "O3": -0.17}, "spin_polarisation_at_fermi_level_percent": 100, "whole_band_gap_of_the_insulating_spin_eV": 1.77, "list_of_orders": [{"order": "the ground state's order (spins opposed in all of the Cr–Rh pairs at 3.00 Å, all at 3.49 Å and none of the Cr–Cr pairs at 4.47 Å)", "energy_meV_per_magnetic_atom": 0}, {"order": "spins opposed in all of the Cr–Rh pairs at 3.00 Å, half at 3.49 Å and all of the Cr–Cr pairs at 4.47 Å", "energy_meV_per_magnetic_atom": 22}, {"order": "spins opposed in all of the Cr–Rh pairs at 3.00 Å, half at 3.49 Å and half of the Cr–Cr pairs at 4.47 Å", "energy_meV_per_magnetic_atom": 27}]}, "structure": {"cell": {"a": 4.471, "c": 8.942}, "sites": [["Ga", "2a", 0, 0, 0], ["Cr", "2a", 0, 0, 0.3318], ["Rh", "2a", 0, 0, 0.6671], ["O", "4c", 0.1906, 0.1906, 0.4937], ["O", "4c", 0.1931, 0.1931, 0.1714], ["O", "4c", 0.2019, 0.2019, 0.834]], "relaxed_in": "r²SCAN", "starting_structure": "a calculated one from the Alexandria database"}, "ground_state": {"method": "r²SCAN", "program": "dft", "energy_above_hull_meV_per_atom": 86}, "notes_on_the_results": {"notes": ["By their coarse meshes of k-points, the list's energies can be several meV off.", "Spins are opposed in all of the Cr–Rh pairs at 3.00 Å and in all at 3.49 Å.", "This is the lowest state found from 19 collinear starts. The list's distances and energies, per Cr or Rh atom, are from rougher runs with fewer k-points, on the structure relaxed from parallel spins. Some spins of a parallel start turned over by themselves, so there is no relaxed parallel state to compare with. The list leaves out further states, from +30 up.", "It is a half-metal, with its gap in the spin of the negative moments.", "The ground state leaves out spin–orbit coupling, which is strong on Rh, and can change or remove the moments, and with them the order and any gap."]}}